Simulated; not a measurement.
{"formula": "HfMoP", "space_group": "P-62m", "property": "electron–phonon coupling and superconductivity", "method": {"name": "Harmonic phonons and their coupling to the electrons by linear response in r²SCAN, without spin–orbit coupling, and then the isotropic Eliashberg equations, with an assumed μ* of 0.13, the conventional value (arXiv:cond-mat/9604124), which we take at the phonons' root mean square energy", "program": "dft", "known_error": "In our tests on 39 superconductors it gave 0.3 to 5.5 times the measured transition temperature, and typically 1.3 times, on 20 its λ was typically 1.5 times the value inferred from experiment, and a few metals that hardly superconduct, or don't, got transitions of up to 12 K."}, "notes": ["The mesh of phonons stands for a supercell 14 Å wide. The electrons' smearing of 0.4 eV, with which the phonons were calculated, can hide a weak charge-density wave. For the sums over the Fermi surface, the phonons and their coupling were interpolated onto a much denser mesh.", "A transition temperature of zero means that none was found down to 0.1 K."], "structure": {"cell": {"a": 6.903, "c": 3.405}, "sites": [["Hf", "3f", 0.4027, 0, 0], ["Mo", "3g", 0.7471, 0, 0.5], ["P", "1a", 0, 0, 0], ["P", "2d", "1/3", "2/3", 0.5]], "relaxed_in": "r²SCAN", "starting_structure": "a calculated one from the Materials Project"}, "values": {"electron_phonon_coupling_lambda": 0.27, "lambda_by_the_element_that_moves": {"Hf": 0.11, "Mo": 0.1, "P": 0.05}, "three_lowest_branches_share_of_lambda_percent": 16, "most_strongly_coupled_share_of_the_zone_that_gives_half_of_lambda_percent": 26, "superconducting_temperature_K": 0.0, "superconducting_temperature_at_other_mu_star_K": {"0.10": 0, "0.16": 0}, "superconducting_temperature_anisotropic_K": 0.0, "sommerfeld_coefficient_with_phonon_enhancement_mJ_per_K2_per_mol_of_formula_units": 2.9, "states_of_both_spins_at_fermi_level_per_eV_per_atom": 0.33, "plasma_energy_eV": 2.6, "root_mean_square_fermi_speed_1e6_m_per_s": 0.35, "coupling_weighted_logarithmic_mean_phonon_energy_meV": 21, "coupling_weighted_root_mean_square_phonon_energy_meV": 26, "lambda_times_mean_square_phonon_energy_meV2": 180, "phonon_energy_below_which_half_of_lambda_lies_meV": 22, "highest_phonon_energy_meV": 56}, "ground_state": {"method": "r²SCAN", "program": "dft", "energy_above_hull_meV_per_atom": 0, "magnetic_order": "none"}, "notes_on_the_results": {"notes": ["With an eighth of the points on the mesh for the Fermi surface, λ comes out within 1%. The full mesh's density of states is within 3% of the converged one. The phonons' own mesh wasn't refined."]}, "run_times": {"this_property": ["r²SCAN single point, 2 runs (9 atoms): 8 s (112 k-points) and 17 s (735 k-points) on 4 vCPUs (AMD EPYC).", "r²SCAN relaxation (9 atoms, 396 k-points, 2 steps): 14 s on 4 vCPUs (AMD EPYC).", "r²SCAN DFPT electron–phonon coupling with its ground state, Boltzmann resistivity and Eliashberg equations (9 atoms, 128 k-points, 16-point q-mesh, 3,456-point fine k- and q-mesh): 7.7 min on 60 vCPUs (Intel Xeon).", "Together these used 7.7 vCPU-hours."]}}